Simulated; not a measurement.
{"formula": "Hf9Mo4Si", "space_group": "P6_3/mmc", "property": "electric field gradients and quadrupole couplings", "method": {"name": "r²SCAN", "program": "dft", "known_error": "In our tests on 74 crystals, 83 quadrupole couplings of various elements lay typically 10% from the measured ones, and within 25% four times in five, though small ones can be far off."}, "notes": ["The gradients are for atoms at rest. Vzz is the tensor's principal value of largest size. A coupling is the size of eQVzz/h, for the isotope's tabulated quadrupole moment Q (Stone, IAEA, INDC(NDS)-0833, 2021). A site's number counts its element's sites in the structure's order.", "Spin–orbit coupling is left out, which can move the gradients at and beside Hf. In our tests it moved some heavy elements' by next to nothing, and Bi's in Bi₂Se₃ by over half."], "caution": "Some of these results are doubtful; see the notes after them.", "structure": {"cell": {"a": 8.631, "c": 8.659}, "sites": [["Hf", "6h", 0.5379, 0.0758, 0.25], ["Hf", "12k", 0.1976, 0.3952, 0.045], ["Mo", "2a", 0, 0, 0], ["Mo", "6h", 0.8905, 0.781, 0.25], ["Si", "2c", "1/3", "2/3", 0.25]], "relaxed_in": "r²SCAN", "starting_structure": "a calculated one from the Materials Project"}, "values": {"sites": {"Hf1": {"Vzz_1e21_V_per_m2": -30.6, "asymmetry": 0.11, "Vzz_axis": "at right angles to c (towards a neighbouring Mo)", "isotope": "177Hf", "quadrupole_coupling_size_MHz": 2490, "highest_NQR_line_MHz": 533}, "Hf2": {"Vzz_1e21_V_per_m2": -14.4, "asymmetry": 0.8, "Vzz_axis": "along its bonds to Mo and Si", "isotope": "177Hf", "quadrupole_coupling_size_MHz": 1174, "highest_NQR_line_MHz": 234}, "Mo1": {"Vzz_1e21_V_per_m2": 6.64, "asymmetry": 0.0, "isotope": "95Mo", "quadrupole_coupling_size_MHz": 3.53, "highest_NQR_line_MHz": 1.06}, "Mo2": {"Vzz_1e21_V_per_m2": 3.09, "asymmetry": 0.67, "isotope": "95Mo", "quadrupole_coupling_size_MHz": 1.65, "highest_NQR_line_MHz": 0.46}, "Si": {"Vzz_1e21_V_per_m2": -2.07, "asymmetry": 0.0}}}, "ground_state": {"method": "r²SCAN", "program": "dft", "energy_above_hull_meV_per_atom": 9, "magnetic_order": "none"}, "notes_on_the_results": {"notes": ["At Mo1, Mo2 and Si, a coarser mesh of k-points may change the gradient by up to a quarter, or by 0.04 × 10²¹ V/m² where it is small."]}, "run_times": {"this_property": ["r²SCAN single point with electric field gradients, 2 runs (28 atoms): 24 s (5×5×5 k-mesh) and 36 s (6×6×6 k-mesh) on 16 vCPUs (AMD EPYC)."]}}